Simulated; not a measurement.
{"formula": "Bi2MgSnO6", "space_group": "P2_1/c", "property": "Mössbauer parameters", "of": {"nucleus": "119Sn"}, "method": {"name": "r²SCAN", "program": "dft", "known_error": "In our tests its isomer shifts missed 27 measured ones by 0.12 mm/s on average, and its splittings were typically a quarter off, and too large for tin(II)."}, "notes": ["The parameters are for atoms at rest. Velocities are for the γ ray of 23.87 keV. The splitting has the sign of eQVzz, for the excited level's tabulated quadrupole moment Q of −132 mb (Stone, IAEA, INDC(NDS)-0833, 2021).", "The isomer shift is against CaSnO₃ or SnO₂, from the density at the nucleus by a straight line that is fitted to the measured shifts of 27 sites. How well it ranks similar crystals hasn't been tested.", "Spin–orbit coupling is left out, which can move the gradients at and beside Bi and Sn. In our tests it moved some heavy elements' by next to nothing, and Bi's in Bi₂Se₃ by over half.", "Where the asymmetry is near 1, the signs and Vzz's axis say little.", "The remaining notes are on the crystal's structure and ground state.", "With spin–orbit coupling a gap in r²SCAN is usually too narrow, so it needn't be nearer the real one than the gap without."], "values": {"sites": {"Sn": {"isomer_shift_mm_per_s": 0.15, "quadrupole_splitting_mm_per_s": -0.14, "Vzz_1e21_V_per_m2": 1.56, "asymmetry": 0.86, "Vzz_axis": "at 33° to its shortest bond (to O)"}}}, "structure": {"cell": {"a": 5.509, "b": 5.831, "c": 9.649, "beta": 124.54}, "sites": [["Bi", "4e", 0.2411, 0.0447, 0.7501], ["Mg", "2a", 0, 0, 0], ["Sn", "2d", 0.5, 0, 0.5], ["O", "4e", 0.1373, 0.1877, 0.4504], ["O", "4e", 0.2681, 0.6962, 0.4483], ["O", "4e", 0.3621, 0.0341, 0.2512]], "relaxed_in": "r²SCAN", "starting_structure": "a calculated one from the Alexandria database"}, "ground_state": {"method": "r²SCAN", "program": "dft", "energy_above_hull_meV_per_atom": 41, "magnetic_order": "none"}, "notes_on_the_results": {"notes": ["By Löwdin's projections, Sn's valence shell holds 0.85 s and 1.55 p electrons, of which the p orbital along the axis of Vzz holds 0.52 electrons, and the two across it 0.52 each on average. These counts move charge from anions to cations, so they compare only between sites with like neighbours, and to about 0.03 electron. In our tests an imbalance of under 0.2 electron followed the gradient poorly. In a few test crystals an s electron was worth about +3.6 mm/s of shift, and a p electron −0.4.", "The remaining notes are on the crystal's structure and ground state.", "Without spin–orbit coupling, a wide gap in r²SCAN of an oxide of Bi is typically within about 10% of the measured edge of absorption."]}, "run_times": {"this_property": ["r²SCAN single point with electric field gradients (20 atoms, 150 k-points): 10 s on 16 vCPUs (AMD EPYC).", "r²SCAN single point (20 atoms, 150 k-points): 12 s on 16 vCPUs (AMD EPYC).", "Together these used 5.9 vCPU-minutes."]}}